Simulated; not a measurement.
{"series": "Crystals in Cmcm with 2 Ca, 4 In and 2 X in the primitive cell: Hall coefficients", "what_changes": "the element X, and at times its site or the structure's type", "about": "These values are gathered from the members' own records, and the series may have further members that aren't given here. A pair of members is compared in the methods that have both. The methods disagree on it if two put it in opposite orders, each by more than any stated margin, and it's otherwise too close to tell if one is within that margin. Signs are counted likewise. A percentage is null where the mean size is within the margin. Agreement between methods doesn't show that they're right.", "quantities": [{"quantity": "the mean weak-field Hall coefficient at 295 K, for equal mean free paths, in 1e-10 m³/C", "methods_and_checks": ["Plane-wave PAW DFT, on perfect crystals at zero pressure, some of which may really be disordered, or stable only at another pressure or temperature. The main method is r²SCAN. Every method takes the main one's 0 K lattice. The transport is semiclassical, and the scattering isn't calculated: all states are assumed to have equal paths. The mean is a third of the Hall tensor's trace, and is negative for electrons. Our Hall coefficients missed their lab check, which was fixed beforehand for equal paths. In 15 nonmagnetic compounds at room temperature, two of them silicides and none an aluminide, the main method's differed from the measured ones by a median 59%, with one sign wrong, and 5 of 14 elements' signs were wrong too. For equal times the compounds' differed by 57%, with no sign wrong. With the phonons' own scattering they differed by 39%, with no sign wrong, in the 14 that gave a value. Most of the measurements are of films or were read off figures, and three doubtful ones were left out. Other studies of three of our worst misses, which we looked for only afterwards, differ from those used by up to tenfold and lie nearer to ours, so these figures may overstate our errors up to twofold."], "members": [{"member": "CaNiIn2 (Cmcm)", "note": "In HSE06 the program warned of a possible lower state, with a gap or unpaired spins, though true metals can get that warning too. None was searched for. For a field along at least one axis, the Hall coefficient's sign depends on the scattering. In r²SCAN its bands' parts of the mean Hall coefficient for equal paths nearly cancel, so unequal scattering could change even its sign.", "r²SCAN": 0.536, "PBEsol": 0.496, "LAK": 0.553, "HSE06": 0.553, "r²SCAN with spin–orbit coupling": 0.488}, {"member": "CaCuIn2 (Cmcm)", "note": "In HSE06 the program warned of a possible lower state, with a gap or unpaired spins, though true metals can get that warning too. None was searched for.", "r²SCAN": 0.891, "PBEsol": 0.982, "LAK": 0.753, "HSE06": 0.998, "r²SCAN with spin–orbit coupling": 0.652}, {"member": "CaPdIn2 (Cmcm)", "note": "In HSE06 the program warned of a possible lower state, with a gap or unpaired spins, though true metals can get that warning too. None was searched for. For a field along at least one axis, the Hall coefficient's sign depends on the scattering. In r²SCAN its bands' parts of the mean Hall coefficient for equal paths nearly cancel, so unequal scattering could change even its sign.", "r²SCAN": 0.765, "PBEsol": 0.646, "LAK": 0.821, "HSE06": 0.891, "r²SCAN with spin–orbit coupling": 0.628}, {"member": "CaPtIn2 (Cmcm)", "note": "In HSE06 the program warned of a possible lower state, with a gap or unpaired spins, though true metals can get that warning too. None was searched for. In r²SCAN its bands' parts of the mean Hall coefficient for equal paths nearly cancel, so unequal scattering could change even its sign.", "r²SCAN": 0.259, "PBEsol": 0.05, "LAK": 0.296, "HSE06": 0.342, "r²SCAN with spin–orbit coupling": 0.25}, {"member": "CaAuIn2 (Cmcm)", "note": "In HSE06 the program warned of a possible lower state, with a gap or unpaired spins, though true metals can get that warning too. None was searched for.", "r²SCAN": 1.06, "PBEsol": 1.31, "LAK": 1.57, "HSE06": 0.896, "r²SCAN with spin–orbit coupling": 0.704}], "agreement": {"margin": 0.05, "all methods": {"on_each_member's_sign": {"agree": 4, "disagree": 0, "too_close_to_tell": 1}, "on_each_pair's_order": {"agree": 7, "disagree": 2, "too_close_to_tell": 1}}, "PBEsol against r²SCAN": {"on_each_member's_sign": {"agree": 4, "disagree": 0, "too_close_to_tell": 1}, "on_each_pair's_order": {"agree": 10, "disagree": 0}, "mean_difference": -0.0054, "mean_absolute_difference_as_percent_of_the_mean_size": 20.2, "mean_absolute_difference_in_changes_between_members_as_percent_of_their_mean_size": 57.6}, "LAK against r²SCAN": {"on_each_member's_sign": {"agree": 5, "disagree": 0}, "on_each_pair's_order": {"agree": 9, "disagree": 1}, "mean_difference": 0.0964, "mean_absolute_difference_as_percent_of_the_mean_size": 21.6, "mean_absolute_difference_in_changes_between_members_as_percent_of_their_mean_size": 68.2}, "HSE06 against r²SCAN": {"on_each_member's_sign": {"agree": 5, "disagree": 0}, "on_each_pair's_order": {"agree": 8, "disagree": 1, "too_close_to_tell": 1}, "mean_difference": 0.0338, "mean_absolute_difference_as_percent_of_the_mean_size": 14.2, "mean_absolute_difference_in_changes_between_members_as_percent_of_their_mean_size": 34.2}, "r²SCAN with spin–orbit coupling against r²SCAN": {"on_each_member's_sign": {"agree": 5, "disagree": 0}, "on_each_pair's_order": {"agree": 9, "disagree": 0, "too_close_to_tell": 1}, "mean_difference": -0.158, "mean_absolute_difference_as_percent_of_the_mean_size": 22.5, "mean_absolute_difference_in_changes_between_members_as_percent_of_their_mean_size": 45.2}}}, {"quantity": "the mean weak-field Hall coefficient at 295 K, for equal relaxation times, in 1e-10 m³/C", "methods_and_checks": ["Plane-wave PAW DFT, on perfect crystals at zero pressure, some of which may really be disordered, or stable only at another pressure or temperature. The main method is r²SCAN. Every method takes the main one's 0 K lattice. The transport is semiclassical, and the scattering isn't calculated: all states are assumed to have equal times. The mean is a third of the Hall tensor's trace, and is negative for electrons. Our Hall coefficients missed their lab check, which was fixed beforehand for equal paths. In 15 nonmagnetic compounds at room temperature, two of them silicides and none an aluminide, the main method's differed from the measured ones by a median 59%, with one sign wrong, and 5 of 14 elements' signs were wrong too. For equal times the compounds' differed by 57%, with no sign wrong. With the phonons' own scattering they differed by 39%, with no sign wrong, in the 14 that gave a value. Most of the measurements are of films or were read off figures, and three doubtful ones were left out. Other studies of three of our worst misses, which we looked for only afterwards, differ from those used by up to tenfold and lie nearer to ours, so these figures may overstate our errors up to twofold."], "members": [{"member": "CaNiIn2 (Cmcm)", "note": "In HSE06 the program warned of a possible lower state, with a gap or unpaired spins, though true metals can get that warning too. None was searched for. For a field along at least one axis, the Hall coefficient's sign depends on the scattering. In r²SCAN its bands' parts of the mean Hall coefficient for equal paths nearly cancel, so unequal scattering could change even its sign.", "r²SCAN": 1.31, "PBEsol": 0.965, "LAK": 1.3, "HSE06": 1.08, "r²SCAN with spin–orbit coupling": 1.34}, {"member": "CaCuIn2 (Cmcm)", "note": "In HSE06 the program warned of a possible lower state, with a gap or unpaired spins, though true metals can get that warning too. None was searched for.", "r²SCAN": 2.47, "PBEsol": 2.44, "LAK": 2.54, "HSE06": 2.15, "r²SCAN with spin–orbit coupling": 2.45}, {"member": "CaPdIn2 (Cmcm)", "note": "In HSE06 the program warned of a possible lower state, with a gap or unpaired spins, though true metals can get that warning too. None was searched for. For a field along at least one axis, the Hall coefficient's sign depends on the scattering. In r²SCAN its bands' parts of the mean Hall coefficient for equal paths nearly cancel, so unequal scattering could change even its sign.", "r²SCAN": 1.42, "PBEsol": 1.15, "LAK": 1.26, "HSE06": 0.996, "r²SCAN with spin–orbit coupling": 1.32}, {"member": "CaPtIn2 (Cmcm)", "note": "In HSE06 the program warned of a possible lower state, with a gap or unpaired spins, though true metals can get that warning too. None was searched for. In r²SCAN its bands' parts of the mean Hall coefficient for equal paths nearly cancel, so unequal scattering could change even its sign.", "r²SCAN": 0.712, "PBEsol": 0.228, "LAK": 0.644, "HSE06": 0.885, "r²SCAN with spin–orbit coupling": 0.796}, {"member": "CaAuIn2 (Cmcm)", "note": "In HSE06 the program warned of a possible lower state, with a gap or unpaired spins, though true metals can get that warning too. None was searched for.", "r²SCAN": 3.12, "PBEsol": 2.93, "LAK": 3.84, "HSE06": 3.1, "r²SCAN with spin–orbit coupling": 3.27}], "agreement": {"margin": 0.05, "all methods": {"on_each_member's_sign": {"agree": 5, "disagree": 0}, "on_each_pair's_order": {"agree": 9, "disagree": 1}}, "PBEsol against r²SCAN": {"on_each_member's_sign": {"agree": 5, "disagree": 0}, "on_each_pair's_order": {"agree": 10, "disagree": 0}, "mean_difference": -0.264, "mean_absolute_difference_as_percent_of_the_mean_size": 14.6, "mean_absolute_difference_in_changes_between_members_as_percent_of_their_mean_size": 17.8}, "LAK against r²SCAN": {"on_each_member's_sign": {"agree": 5, "disagree": 0}, "on_each_pair's_order": {"agree": 9, "disagree": 0, "too_close_to_tell": 1}, "mean_difference": 0.11, "mean_absolute_difference_as_percent_of_the_mean_size": 11.4, "mean_absolute_difference_in_changes_between_members_as_percent_of_their_mean_size": 31.8}, "HSE06 against r²SCAN": {"on_each_member's_sign": {"agree": 5, "disagree": 0}, "on_each_pair's_order": {"agree": 9, "disagree": 1}, "mean_difference": -0.164, "mean_absolute_difference_as_percent_of_the_mean_size": 12.9, "mean_absolute_difference_in_changes_between_members_as_percent_of_their_mean_size": 25.0}, "r²SCAN with spin–orbit coupling against r²SCAN": {"on_each_member's_sign": {"agree": 5, "disagree": 0}, "on_each_pair's_order": {"agree": 9, "disagree": 0, "too_close_to_tell": 1}, "mean_difference": 0.0288, "mean_absolute_difference_as_percent_of_the_mean_size": 4.3, "mean_absolute_difference_in_changes_between_members_as_percent_of_their_mean_size": 10.1}}}, {"quantity": "the transverse magnetoresistance at 295 K, in 10 T and for a path of 10 nm, in %", "methods_and_checks": ["Plane-wave PAW DFT, on perfect crystals at zero pressure, some of which may really be disordered, or stable only at another pressure or temperature. The main method is r²SCAN. Every method takes the main one's 0 K lattice. The transport is semiclassical, and the scattering isn't calculated: all states are assumed to have equal paths. It's a mean over three axes at right angles, and has no lab check."], "members": [{"member": "CaNiIn2 (Cmcm)", "note": "In HSE06 the program warned of a possible lower state, with a gap or unpaired spins, though true metals can get that warning too. None was searched for.", "r²SCAN": 2.3, "PBEsol": 2.4, "LAK": 2.2, "HSE06": 2.5, "r²SCAN with spin–orbit coupling": 3.0}, {"member": "CaCuIn2 (Cmcm)", "note": "In HSE06 the program warned of a possible lower state, with a gap or unpaired spins, though true metals can get that warning too. None was searched for.", "r²SCAN": 1.5, "PBEsol": 1.7, "LAK": 1.5, "HSE06": 1.6, "r²SCAN with spin–orbit coupling": 1.5}, {"member": "CaPdIn2 (Cmcm)", "note": "In HSE06 the program warned of a possible lower state, with a gap or unpaired spins, though true metals can get that warning too. None was searched for.", "r²SCAN": 2.6, "PBEsol": 2.8, "LAK": 2.6, "HSE06": 2.7, "r²SCAN with spin–orbit coupling": 3.4}, {"member": "CaPtIn2 (Cmcm)", "note": "In HSE06 the program warned of a possible lower state, with a gap or unpaired spins, though true metals can get that warning too. None was searched for.", "r²SCAN": 2.2, "PBEsol": 2.2, "LAK": 2.2, "HSE06": 2.4, "r²SCAN with spin–orbit coupling": 2.8}, {"member": "CaAuIn2 (Cmcm)", "note": "In HSE06 the program warned of a possible lower state, with a gap or unpaired spins, though true metals can get that warning too. None was searched for.", "r²SCAN": 1.8, "PBEsol": 2.0, "LAK": 1.6, "HSE06": 1.8, "r²SCAN with spin–orbit coupling": 1.7}], "agreement": {"margin": 0.01, "all methods": {"on_each_member's_sign": {"agree": 5, "disagree": 0}, "on_each_pair's_order": {"agree": 9, "disagree": 0, "too_close_to_tell": 1}}, "PBEsol against r²SCAN": {"on_each_member's_sign": {"agree": 5, "disagree": 0}, "on_each_pair's_order": {"agree": 10, "disagree": 0}, "mean_difference": 0.14, "mean_absolute_difference_as_percent_of_the_mean_size": 6.7, "mean_absolute_difference_in_changes_between_members_as_percent_of_their_mean_size": 18.5}, "LAK against r²SCAN": {"on_each_member's_sign": {"agree": 5, "disagree": 0}, "on_each_pair's_order": {"agree": 9, "disagree": 0, "too_close_to_tell": 1}, "mean_difference": -0.06, "mean_absolute_difference_as_percent_of_the_mean_size": 2.9, "mean_absolute_difference_in_changes_between_members_as_percent_of_their_mean_size": 18.5}, "HSE06 against r²SCAN": {"on_each_member's_sign": {"agree": 5, "disagree": 0}, "on_each_pair's_order": {"agree": 10, "disagree": 0}, "mean_difference": 0.12, "mean_absolute_difference_as_percent_of_the_mean_size": 5.8, "mean_absolute_difference_in_changes_between_members_as_percent_of_their_mean_size": 18.5}, "r²SCAN with spin–orbit coupling against r²SCAN": {"on_each_member's_sign": {"agree": 5, "disagree": 0}, "on_each_pair's_order": {"agree": 10, "disagree": 0}, "mean_difference": 0.4, "mean_absolute_difference_as_percent_of_the_mean_size": 21.2, "mean_absolute_difference_in_changes_between_members_as_percent_of_their_mean_size": 92.6}}}]}